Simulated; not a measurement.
{"step": "N–H → bare N + H in a nearby bond, in a cell of charge −1", "site": "a dangling bond on N, backed by two Si", "place": "1.6 Å into the amorphous Si₃N₄ from interface 2, Si(001) under Si₃N₄", "stack": "Si₃N₄ on Si(001)", "series": ["H that leaves one passivated site, to end in a nearby bond (at H146, a dangling bond on N, backed by two Si) in a stack of Si₃N₄ on Si(001), by the charge", "the step X–H → bare X + H in a nearby bond, in a cell of charge −1 (X is the site's own atom), at the dangling bonds in a stack of Si₃N₄ on Si(001)"], "model": "The clean cell has 253 atoms and is 11.5 × 11.5 Å in the plane. It repeats 19 Å of Si and 10 Å of amorphous Si₃N₄, with no vacuum. In the plane the Si has r²SCAN's lattice constant (a = 5.444 Å). The film is one small network of about 2.9 g/cm³, which stands in for the glass. 12% of its atoms are H, which its band edges and permittivity leave out. The channel's atoms with one, two and three bonds to N number 1, 6 and 2 at interface 1, and 2, 5 and 3 at interface 2. The cell has one twofold N atom and one fourfold N atom. The cell is one of 48 networks that were annealed by switching bonds under a model of springs, with 18 H atoms on chosen sorts of site. The learned potential PET-MAD relaxed the lowest, and r²SCAN chose among eight for a low energy, a clean gap, a small field in the channel and a usual density. The cell was aged until 47 anneals and pushes with PET-MAD proposed nothing that r²SCAN put 0.01 eV lower. r²SCAN then relaxed its atoms and its period. A real interface has many local structures, and this is only one.", "method": "Plane-wave PAW DFT in our DFT code, with waves that fade out about a cutoff of 510 eV and end at 561, the one k-point (¼, ¼, ¼) and 0.01 eV of Gaussian smearing. A model of springs sketched routes for this step, with its possible partners and the sides from which they meet. A learned potential followed those, and proposed 3 routes. The meta-GGA r²SCAN took a single point at each one's top, and relaxed the ends of each, with all atoms free in a fixed lattice. It ran a climbing-image nudged elastic band of five inner images on 2 of them, and the one with about the lowest top is given, with a preference for the named bonds and for low ends. The screened hybrid HSE06 then relaxed that route's ends and band again. The values in the double range-separated hybrid HISS are single points on HSE06's structures. A charge's periodic images are removed by this study's own solution of Komsa and Pasquarello's model for layered dielectrics. A band edge is the bulk's in the same functional, lined up by the potential in its layer. Every functional's start, top and end were solved with a search for lower electronic states. This is one step at one site of one model, and another mechanism can be lower. The energies have no vibrations, tunnelling or temperature.", "known_errors": "Against 10 measured activation energies of H₂'s reaction with dangling bonds and of the H's loss, with zero-point terms, HSE06 was 0.35 eV off on average (16% of their size). That missed our marks, but beat predicting no change between like cases. The others' mean misses were: HISS 0.36 eV (17%), r²SCAN 0.39 eV (18%). At the Si and Ge of a channel, its barriers counted from H₂ in the gas were on average 0.33 eV too low (21%), and its energies to free an H atom 0.48 eV too high (18%). Some of the measured barriers count from H₂ dissolved in the oxide, which could move that first error by 0.1 eV (6%) either way. Those are all in Si, SiGe, SiC or SiO₂, and no other material's, passivant's or step's energy was checked. This stack's HSE06 barrier for holes from Si into amorphous Si₃N₄, as a mean over its interfaces, is 0.43 eV (23%) under the median of 5 laboratories' measurements. This stack's HSE06 barrier for electrons from the valence edge of Si into amorphous Si₃N₄, as a mean over its interfaces, is 0.20 eV (6%) under one laboratory's measurement. At the nitride's K centre (a dangling bond on Si with three N behind it), HSE06 had the neutral's spin on that Si, as measured, at 6 of 6 sites, and the measured negative U at 2 of 6 sites (with no value at 1). The mean of its two levels was 1.22 eV too low (27% of the gap). This is no independent check. In 162 cases drawn at random, a wider search from another seed found a top over 0.1 eV lower in r²SCAN for 11, by up to 1.05 eV (65% of its barrier). In 124 cases, VASP's r²SCAN barrier on the same structures differed by 0.01 eV on average (0.9%).", "notes": ["In HSE06 and r²SCAN H254 ends on Si3 alone, and not midway in a bond.", "In r²SCAN another route's end, with the products placed otherwise, lies 0.28 eV under this one's, so the barrier from there is that much higher.", "In HSE06, HISS and r²SCAN the start has an electron in the stack's own bands, or on atoms further from the site. Its energy then may depend on this thin cell, so no barrier or reaction energy uses it."], "conventions": "The reaction energy is the end's less the start's. Each is this route's own local minimum, with the reactants or the products side by side, and their lowest form can lie well under it. Atoms keep their numbers in the clean stack, but for added ones and the site's own H, which follow those, and z runs across the layers. Each near atom is given in one periodic image, so a bond may cross the cell's edge. An IAO charge is an atom's charge in our DFT code's intrinsic atomic orbitals. This thin cell's gap is wider than the bulk's, so it can hold a carrier on atoms that it would leave in a thick layer.", "bonds_in_HSE06": {"broken": ["Si2–Si3", "N145–H254"], "formed": ["Si3–H254"]}, "reverse_barrier_eV": {"HSE06": 0.3, "HISS": 0.37, "r²SCAN": 0.29}, "eV over the neutral passivated site alone and an electron at the conduction edge of Si": {"top": {"HSE06": 2.95, "HISS": 3.04, "r²SCAN": 2.84}, "end": {"HSE06": 2.65, "HISS": 2.67, "r²SCAN": 2.55}}, "paths": {"HSE06": {"distance_along_it_angstrom": [0.0, 0.71, 1.53, 2.28, 3.01, 3.66, 4.18], "uncorrected_energy_eV": [0.0, 0.15, 2.13, 2.51, 2.61, 2.41, 2.3], "lengths_angstrom": {"Si2–Si3": [2.4, 2.42, 2.4, 2.45, 2.85, 3.43, 3.64], "Si2–H254": [3.21, 3.04, 2.85, 2.44, 2.21, 2.28, 2.23], "Si3–H254": [3.67, 3.09, 2.26, 1.64, 1.52, 1.5, 1.5], "N145–H254": [1.01, 1.01, 1.41, 2.27, 2.73, 3.12, 3.48]}}, "r²SCAN": {"distance_along_it_angstrom": [0.0, 0.77, 1.48, 2.3, 3.03, 3.61, 4.17], "uncorrected_energy_eV": [0.0, 0.18, 1.55, 2.35, 2.47, 2.29, 2.18], "lengths_angstrom": {"Si2–Si3": [2.41, 2.42, 2.41, 2.45, 2.88, 3.38, 3.59], "Si2–H254": [3.19, 3.04, 2.91, 2.46, 2.24, 2.23, 2.16], "Si3–H254": [3.66, 3.03, 2.33, 1.64, 1.52, 1.5, 1.5], "N145–H254": [1.01, 1.02, 1.28, 2.26, 2.73, 3.1, 3.51]}}}, "hydrogen's_vibrations_in_r²SCAN": {"moving_atoms_with_all_others_held": ["H254"], "harmonic_modes_per_cm": {"start": [441, 1066, 3423], "top": [368, 531, 1929], "end": [517, 588, 1951]}, "note": "The top's unstable mode needs atoms that are held here, so it isn't among these, and the top's zero-point term keeps a mode too many.", "zero_point_energy_to_add_eV": {"barrier": {"H": -0.13, "D": -0.092}, "reverse_barrier": {"H": -0.014, "D": -0.01}, "reaction_energy": {"H": -0.116, "D": -0.082}}}, "rates": {"about": "Estimates as (kT/h) exp(−barrier/kT), with any zero-point term above, and with no entropy or tunnelling. They are for atoms that already lie as at that end, so the supply of a reactant isn't in them. A barrier under 0.15 eV has none, nor has a path with no top between its ends, or an end that is held or that lies over a dip. The isotope ratio is from the harmonic partition functions of the modes above. An error of 0.1 eV is a factor of 18 at 125 °C, and of 6 at 400 °C.", "reverse at 125 °C": {"log10_per_second": {"HSE06": 9.3, "HISS": 8.4, "r²SCAN": 9.4}, "spread_in_decades": 1.0, "rate_over_that_with_D_for_every_moving_H": 1.1}, "reverse at 400 °C": {"log10_per_second": {"HSE06": 11.0, "HISS": 10.5, "r²SCAN": 11.1}, "spread_in_decades": 0.6, "rate_over_that_with_D_for_every_moving_H": 1.0}}, "electrons_in_HSE06": {"gap of Si, eV": 1.13, "start": {"iao_charges": {"H254": 0.32, "N145": -1.07, "Si2": 0.1, "Si3": -0.07}, "hirshfeld_spins": {"Si52": 0.01, "Si66": 0.01, "Si70": 0.01, "Si74": 0.01}}, "top": {"iao_charges": {"H254": -0.02, "N145": -1.21, "Si2": 0.06, "Si3": 0.05}, "hirshfeld_spins": {"Si2": 0.35, "Si3": 0.08, "H254": 0.07, "Si157": 0.06}, "localised orbitals over the valence edge of Si": [{"eV": 0.8, "spin": "up", "filling": 1.0, "largest_shares": {"Si2": 0.29, "H254": 0.09, "Si157": 0.06, "Si3": 0.06}}]}, "end": {"iao_charges": {"H254": -0.07, "N145": -1.21, "Si2": 0.05, "Si3": 0.07}, "hirshfeld_spins": {"Si2": 0.46}, "localised orbitals over the valence edge of Si": [{"eV": -0.99, "spin": "down", "filling": 1.0, "largest_shares": {"N145": 0.27, "N196": 0.04}}, {"eV": 0.52, "spin": "up", "filling": 1.0, "largest_shares": {"Si2": 0.34, "Si11": 0.06, "N243": 0.05, "H254": 0.05}}]}}, "ends_in_HSE06": {"start": [{"atom": "H254", "bonds_angstrom": {"N145": 1.009}}, {"atom": "N145", "bonds_angstrom": {"H254": 1.009, "Si162": 1.681, "Si188": 1.697}, "bond_angles_degrees": [115.1, 119.6, 125.3]}, {"atom": "Si2", "bonds_angstrom": {"H120": 1.491, "Si10": 2.372, "Si11": 2.396, "Si3": 2.402}, "bond_angles_degrees": [101.2, 106.8, 109.2, 109.4, 113.4, 115.8]}, {"atom": "Si3", "bonds_angstrom": {"Si157": 2.314, "Si14": 2.34, "Si12": 2.357, "Si2": 2.402}, "bond_angles_degrees": [83.2, 106.6, 107.3, 112.1, 121.2, 122.8]}], "end": [{"atom": "H254", "bonds_angstrom": {"Si3": 1.496}}, {"atom": "N145", "bonds_angstrom": {"Si162": 1.615, "Si188": 1.638}, "bond_angles_degrees": [119.6]}, {"atom": "Si2", "bonds_angstrom": {"H120": 1.486, "Si11": 2.333, "Si10": 2.346}, "bond_angles_degrees": [112.4, 119.2, 120.2]}, {"atom": "Si3", "bonds_angstrom": {"H254": 1.496, "Si157": 2.276, "Si14": 2.322, "Si12": 2.324}, "bond_angles_degrees": [87.3, 104.4, 104.8, 110.7, 117.1, 128.6]}]}, "near_atoms_in_HSE06_angstrom": {"start": {"H254": [-0.8, 1.3, -1.61], "Si3": [0.92, -0.49, 1.1], "H120": [-1.85, -0.41, -0.54], "Si2": [-1.47, -0.59, 0.89], "Si157": [2.26, 0.62, -0.42], "N145": [-0.09, 1.84, -2.08], "Si12": [1.42, 1.36, 2.48], "N199": [2.14, 0.1, -2.33], "N223": [2.25, 2.31, -0.34], "Si10": [-2.13, 1.32, 2.13], "N220": [-0.14, 3.45, 0.11], "Si162": [0.72, 1.04, -3.32], "Si14": [1.6, -2.51, 2.06], "Si4": [-1.75, 3.2, 0.78], "Si188": [0.19, 3.44, -1.6], "N135": [2.95, -2.15, -0.92], "H136": [3.54, -1.42, -0.53], "N147": [-0.55, 0.1, -3.91], "Si11": [-2.16, -2.66, 1.89], "N205": [-2.81, 3.15, -0.61], "N243": [-4.8, 0.52, -0.58], "Si165": [-2.18, 0.52, -4.29], "H132": [-4.19, -2.35, -0.17], "N203": [1.73, 3.82, -2.41], "N196": [-0.92, 4.54, -2.29], "N253": [1.22, 2.09, -4.6]}, "top, those over 0.1 Å from the start": {"H254": [0.0, 0.0, 0.0], "Si3": [1.01, -0.41, 1.05], "H120": [-2.03, -0.58, -0.44], "Si2": [-1.82, -0.72, 1.02], "Si157": [2.4, 0.65, -0.41], "Si162": [0.66, 1.11, -3.27], "Si188": [0.17, 3.35, -1.65], "N147": [-0.48, 0.1, -4.01], "Si11": [-2.29, -2.8, 1.96]}, "end, those over 0.1 Å from the start": {"H254": [-0.27, -0.38, 0.69], "Si3": [1.16, -0.46, 1.13], "H120": [-2.03, -0.53, -0.53], "Si2": [-2.47, -0.68, 0.88], "Si162": [0.65, 1.1, -3.28], "Si188": [0.18, 3.34, -1.65], "N147": [-0.49, 0.11, -4.01], "Si11": [-2.25, -2.75, 1.93]}}, "other_routes_in_r²SCAN": ["Its top lies 0.10 eV under the given one's."], "run_times": ["r²SCAN relaxation in our DFT code (253 atoms): 48 s on 16 vCPUs (AMD EPYC).", "r²SCAN single point with a search for lower states in our DFT code, 4 runs (253 atoms): 81 to 241 s each on 16 vCPUs (AMD EPYC, Intel Xeon).", "sketches of the reaction's routes from a model of springs: 4 s on 2 vCPUs (Intel Xeon).", "searches for saddles and their ends with a learned potential, and not DFT (253 atoms): 18 s on one shared H100.", "r²SCAN single point in our DFT code, 3 runs (253 atoms): 94 to 124 s each on 16 vCPUs (AMD EPYC, Intel Xeon).", "r²SCAN relaxation of a reaction's end in our DFT code, 6 runs (253 atoms): 128 to 509 s each on 16 vCPUs (AMD EPYC, Intel Xeon).", "r²SCAN elastic band in our DFT code, 2 runs (253 atoms): 2,017 to 2,221 s each on 16 vCPUs (AMD EPYC).", "HSE06 relaxation in our DFT code (253 atoms): 280 s on 16 vCPUs (AMD EPYC).", "HSE06 single point with a search for lower states in our DFT code (253 atoms): 389 s on 32 vCPUs (AMD EPYC).", "HSE06 relaxation of a reaction's end in our DFT code, 2 runs (253 atoms): 763 to 918 s each on 16 vCPUs (AMD EPYC).", "HSE06 elastic band in our DFT code (253 atoms): 7,332 s on 32 vCPUs (Intel Xeon).", "HSE06 single point with a search for lower states in our DFT code, 3 runs (253 atoms): 33 to 37 s each on one H100.", "HISS single point with a search for lower states in our DFT code, 3 runs (253 atoms): 48 to 59 s each on one H100.", "HISS single point with a search for lower states in our DFT code (253 atoms): 376 s on 32 vCPUs (AMD EPYC).", "r²SCAN displacements of hydrogen in our DFT code, 3 runs (253 atoms): 209 to 911 s each on 16 vCPUs (AMD EPYC, Intel Xeon)."]}